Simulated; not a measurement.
{"formula": "YbTe", "space_group": "Fm-3m", "property": "the optical frequencies, with the atoms that move in each", "method": {"name": "lattice dynamics at Γ, starting from the crystal as relaxed in BEEF-vdW", "program": "VASP 6.6.1", "run_in": "BEEF-vdW", "as_run": ["VASP calculated the vibrations at Γ from displacements in BEEF-vdW, for the relaxed crystal."], "in_general": "The harmonic frequencies at the zone centre of the primitive cell are calculated in the ground state's own method and magnetic order, for a metal or an insulator. They leave out the longitudinal shift, anharmonicity and the rest of the zone, so they can't show that a crystal is stable. Against 15 or more crystals' measurements, r²SCAN's and HSE06's highest frequency was typically 2 or 3% off, more if soft. Our DFT code gives the force constants, or VASP the forces on displaced atoms, from which our own scripts take them. The scripts impose the crystal's symmetry and the acoustic sum rule, and find the modes."}, "notes": ["VASP calculated the vibrations at Γ from displacements in BEEF-vdW, for the relaxed crystal."], "values": {"lowest_optical_vibration_at_Γ_in_cm⁻¹": 98, "highest_vibration_at_Γ_without_the_longitudinal_shift_in_cm⁻¹": 98}, "structure": {"cell": {"a": 6.413}, "sites": [["Yb", "4a", 0, 0, 0], ["Te", "4b", 0.5, 0.5, 0.5]], "relaxed_in": "BEEF-vdW", "starting_structure": "a measured one from the Crystallography Open Database"}, "notes_on_the_results": {"notes": ["Optical vibrations at Γ in cm⁻¹: 98 (×3). Its kinetic energy is 58% Te and 42% Yb.", "Each element's frequency in cm⁻¹, if one of its atoms moved in every primitive cell, all in step, with the other atoms held, as a root mean square over sites and directions: Yb 64 and Te 75. The root mean square of all the frequencies at Γ, with the three acoustic ones as zero, is 69 cm⁻¹."]}, "run_times": {"this_calculation": ["VASP, BEEF-vdW forces in one displaced cell for Γ phonons, 2 runs (2 atoms, 15×15×15 k-mesh): 2.2 min each on 16 vCPUs (Intel Xeon)."]}}